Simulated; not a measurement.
{"step": "CuCl* + Al* → AlCl* + Cu*", "face": "θ-CuAl₂(101)", "about": "Part of a network of reactions for the thermal atomic layer deposition of CuAl2 on itself. The slab was cut from the crystal at rev-vdW-DF2's lattice (a = 6.044, c = 4.870 Å), and is 6.3 Å thick, with its lowest 42% of atoms held and Al and Cu outermost. In rev-vdW-DF2 its surface energy is 20% above that of the lowest face that was tried, (001), at chemical potentials midway between those of the film's equilibria with its two neighbouring solids. In rev-vdW-DF2's tests of this slab with Cl, CO and an adatom, a finer k-mesh than the energies' moved an energy of adsorption by up to 0.03 eV (2.5%), a wider cell (where the site was the same) by 0.01 eV (1.1%), and more held layers by 0.11 eV (10.4%), where the percentages are of those energies' mean size. By rev-vdW-DF2's static energies this ending would take up more Al even at the film's Al-poor limit, so a lone fragment here binds to a face that would probably be partly covered. The film is taken to be this form of the crystal, though it may grow in another, or be amorphous.", "method": "Plane-wave PAW DFT in our DFT code. rev-vdW-DF2 made the structures and vibrations, from starts that learned potentials proposed, and r²SCAN+rVV10, optB88-vdW and RPBE are single points on those structures. optB88-vdW is close kin to rev-vdW-DF2, so their agreement shows little, and RPBE has no dispersion, so it binds large fragments too weakly. A star marks what is adsorbed. Each fragment is alone in its cell on a clean face, where a film that grows is crowded and rough. Energies are electronic, with no zero-point energy unless they say so. The slab is Al48Cu24, with its lowest 30 atoms held, in a cell of 1.41 nm² by 22.5 Å, with a dipole correction. Its k-mesh is 2×2 shifted for structures and 3×3 shifted for energies, which are extrapolated from a Gaussian smearing of 0.2 eV. Each energy had a search for lower electronic states. rev-vdW-DF2's also tested for a magnet, and the other methods have spin only where it found one. Wavenumbers are with the slab held still, so by the reduced mass the stretch of a bond to one of its atoms is too low, by up to about half where that atom is much the lighter. Reactants and products are each at their lowest found, and apart, from runs that aren't among those timed here. For a metal complex that any cycle doses, a whole silane, H2, O2, O3 and N2O, that is only among the forms in which it lands from the gas. Atoms count as bonded within 1.22 times the sum of their covalent radii plus 0.1 Å, and hollows of different stacking aren't told apart.", "search": "The learned potential PET-MAD began 18 scans and 40 guesses with the bonds half made, and refined the lowest, which it also tried at 24 other places. Another learned potential climbed from 32 copies of the lowest tops. DFT tried 4 of the lowest paths, and a lower one may exist. Moves between sites and conformers are taken to be faster than the step. One calculator jumped between all these structures, which is the likely cause of any warning on its trajectory's energy.", "known_errors": ["Against 15 barriers of small molecules on Ru, Rh, Ir and NiAl, derived from measurements (three are those of functionals that match molecular beams, one of them RPBE), the mean absolute error was 0.41 eV (46% of the mean size) in rev-vdW-DF2, 0.50 (55%) in r²SCAN+rVV10, 0.35 (39%) in optB88-vdW and 0.16 (18%) in RPBE. On average rev-vdW-DF2 put the 7 from the gas 0.56 eV (77%) too low, the 5 splittings on the surface 0.29 eV (31%) too low and the 3 recombinations 0.28 eV (22%) too high. In rev-vdW-DF2, 29 differences between them of over 0.2 eV (0.87 on average) were 58% off, and 86% had the right sign. So rev-vdW-DF2 missed our pass mark (0.2 eV and 25%, with differences under 50% off and 85% right in sign). RPBE met it. Trends between faces are barely tested. No measured case had a halogen, a precursor or a large ligand, or was on Mo or a silicide.", "In all 26 whole reactions that were checked against tabulated enthalpies (of metal halides, carbonyls and RuO₄), all four methods put the way from the gaseous precursor to the film too far uphill, by a mean 1.6 to 1.9 eV a molecule (47% to 57% of the mean size). Their spread doesn't show this error, and how it's shared among the steps is unknown.", "A random 162 steps were searched again on PET-MAD alone, about three times as hard and from another seed. In rev-vdW-DF2 its top was over 0.1 eV lower (about 14% of a typical barrier) in 24, and that much higher in 11. Only 10 of the lower ones were converged saddles that lead to the products, and those were at most 0.5 eV lower.", "As a test of the program alone, VASP made r²SCAN+rVV10 single points on the same structures for 1099 steps of smaller fragments without spin. Its barriers differed from our DFT code's by a mean 0.004 eV (0.6% of their mean size), and by at most 0.03."], "outcome": "The top is a saddle that was converged on DFT's forces, with a negative curvature along its mode. DFT relaxations from its two sides gave the structures before and after it. Those could stop at 0.05 eV/Å, so either may be a shelf and no true minimum.", "top_above_the_reactants_eV": {"r²SCAN+rVV10": 0.62, "optB88-vdW": 0.34}, "reaction_energy_eV": {"rev-vdW-DF2": -0.14, "r²SCAN+rVV10": -0.05, "optB88-vdW": -0.18, "RPBE": -0.36, "range": "0.31 eV, 170% of their mean size (0.13 eV without RPBE)", "signs": "agree"}, "rates": {"about": "By transition-state theory, at kT/h over the highest in free energy of the top and the two sides, with no tunnelling, diffusion or count of equivalent paths. Where two fragments meet, a constant is per site, and is to be multiplied by both coverages. The adsorbate's atoms vibrate harmonically on a rigid slab, with imaginary modes and those under 50 cm⁻¹ raised to that, which understates the entropy of what is loosely bound.", "°C": [200, 300, 400], "forward": {"rev-vdW-DF2_zero_point_change_to_the_top_eV": -0.01, "rev-vdW-DF2_prefactor_over_the_top_at_300_°C_per_s": "2.9e+12", "log10_rate_constant_per_s": {"rev-vdW-DF2": [8.3, 9.0, 9.6], "r²SCAN+rVV10": [5.9, 7.1, 7.9], "optB88-vdW": [8.9, 9.6, 10.0], "RPBE": [8.3, 9.0, 9.5], "range": [3.0, 2.5, 2.1], "range_without_RPBE": [3.0, 2.5, 2.1]}}, "backward": {"rev-vdW-DF2_zero_point_change_to_the_top_eV": -0.01, "rev-vdW-DF2_prefactor_over_the_top_at_300_°C_per_s": "1.1e+12", "log10_rate_constant_per_s": {"rev-vdW-DF2": [6.4, 7.4, 8.1], "r²SCAN+rVV10": [5.0, 6.3, 7.1], "optB88-vdW": [6.6, 7.6, 8.2], "RPBE": [4.0, 5.4, 6.4], "range": [2.6, 2.2, 1.8], "range_without_RPBE": [1.6, 1.3, 1.1]}}}, "in_rev-vdW-DF2": {"apart": {"CuCl*": "Cu to 5 Al and 1 Cu; Cl to 1 Al", "Al*": "Al to 5 Al and 1 Cu", "AlCl*": "Al to 5 Al and 1 Cu", "Cu*": "Cu to 5 Al and 1 Cu"}, "along_the_path": {"before": {"eV_against_the_top_on_the_structures_mesh": -0.15, "parting_Cu1–Cl2_Å": 2.35, "forming_Cl2–Al3_Å": 3.87, "bonded": "Cu to 5 Al and 1 Cu; Cl to 1 Al; Al to 5 Al and 1 Cu"}, "top": {"eV_against_the_top_on_the_structures_mesh": 0.0, "parting_Cu1–Cl2_Å": 3.17, "forming_Cl2–Al3_Å": 3.15, "bonded": "Cu to 5 Al and 1 Cu; Cl to 1 Al; Al to 5 Al and 1 Cu"}, "after": {"eV_against_the_top_on_the_structures_mesh": -0.6, "parting_Cu1–Cl2_Å": 5.87, "forming_Cl2–Al3_Å": 2.13, "bonded": "Cu to 5 Al and 1 Cu; Al to 5 Al and 1 Cu"}}, "at_the_top": {"bonds_to_the_slab_Å": {"Cu1–Al(s)": [2.39, 2.5, 2.54, 2.57, 2.61], "Cu1–Cu(s)": [2.63], "Cl2–Al(s)": [2.27], "Al3–Cu(s)": [2.5], "Al3–Al(s)": [2.69, 2.8, 2.81, 2.85, 2.86]}, "bader_charge_e": -1.5, "bader_charges_e": {"Cu1": -1.0, "Cl2": -0.8, "Al3": 0.3}, "work_function_eV": {"clean": 4.6, "with_it": 4.75}, "d_band_centre_of_the_bonded_atoms_when_clean_eV": -3.3, "largest_move_of_a_slab_atom_Å": 0.64, "wavenumbers_cm-1": "51i 58 106 125 155 161 170 230 246", "structure_Å": "Cu1 0.00 0.00 0.27; Cl2 1.16 -2.26 2.17; Al3 3.37 -4.06 0.83; Al(s) 0.60 0.33 -2.02; Al(s) -1.48 1.81 -0.63; Al(s) 1.48 -2.12 -0.07; Cu(s) 2.56 0.19 -0.29; Al(s) 1.21 2.26 0.05; Al(s) -1.90 -1.66 0.01; Al(s) 3.47 -3.51 -1.92; Al(s) 4.67 -6.02 -0.79; Cu(s) 5.61 -3.70 -0.22; Al(s) 4.26 -1.53 -0.02; Al(s) 1.22 -5.45 -0.02"}}, "run_times": ["a search for a fragment's poses with the learned potential PET-MAD (74 atoms): 239 s on 16 vCPUs (AMD EPYC).", "a search for a step's saddles with the learned potential PET-MAD (75 atoms): 1,360 s on 16 vCPUs (Intel Xeon).", "rev-vdW-DF2 search for a saddle and its ends in our DFT code, with the learned potential PET-MAD choosing the steps, 2 runs (75 atoms): 469 to 3,470 s each on 16 vCPUs (AMD EPYC).", "rev-vdW-DF2 relaxation of a slab in our DFT code (72 atoms): 53 s on 16 vCPUs (Intel Xeon).", "rev-vdW-DF2 single point on a slab in our DFT code, with a search for lower electronic states, 3 runs (72 to 75 atoms): 18 to 276 s each on 16 vCPUs (AMD EPYC, Intel Xeon).", "r²SCAN+rVV10 single point on a slab in our DFT code, with a search for lower electronic states, 2 runs (72 to 75 atoms): 152 to 290 s each on 16 vCPUs (Intel Xeon).", "optB88-vdW single point on a slab in our DFT code, with a search for lower electronic states, 2 runs (72 to 75 atoms): 28 to 80 s each on 16 vCPUs (AMD EPYC, Intel Xeon).", "RPBE single point on a slab in our DFT code, with a search for lower electronic states, 2 runs (72 to 75 atoms): 21 to 26 s each on 16 vCPUs (AMD EPYC).", "searches for saddles and their ends with a learned potential, and not DFT (75 atoms): 10 s on one shared H100.", "rev-vdW-DF2 force constants of an adsorbate by finite differences in our DFT code (75 atoms): 241 s on 16 vCPUs (AMD EPYC)."]}